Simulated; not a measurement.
{"formula": "Bi2W2O9", "space_group": "Pbcn", "property": "point defect", "of": {"defect": "Bi on W's site"}, "method": {"name": "DD-RSH-CAM supercell at one k-point, with the atoms held where r²SCAN left them after a search in PBEsol, and corrected for its size", "program": "VASP 6.6.1, with our DFT code for the band gap and the permittivities, and pydefect 0.10.1 for the correction", "known_error": "This sort of defect wasn't checked systematically, but donors' levels deeper than 0.1 eV were 0.4 eV from measured ones on average, and anion vacancies' 0.2 eV."}, "notes": ["No charge more negative than −1 was calculated, so any level at which this Bi takes electrons into its own s shell is missing. Only the nearest neighbours are listed, so longer bonds may be left out."], "caution": "Some of these results are doubtful; see the notes after them.", "structure": {"cell": {"a": 23.836, "b": 5.436, "c": 5.458}, "sites": [["Bi", "8d", 0.1963, 0.2282, 0.1342], ["W", "8d", 0.0764, 0.2543, 0.6666], ["O", "4c", 0, 0.6911, 0.25], ["O", "8d", 0.0655, 0.0424, 0.4254], ["O", "8d", 0.0879, 0.4694, 0.9937], ["O", "8d", 0.1515, 0.1809, 0.7268], ["O", "8d", 0.2498, 0.012, 0.4141]], "relaxed_in": "r²SCAN", "starting_structure": "a measured one from the Crystallography Open Database"}, "values": {"host_band_gap_eV": 4.18, "stable_charges": null, "transition_levels": [{"charges": "+2/0", "above_valence_band_eV": null, "below_conduction_band_eV": null}, {"charges": "0/-1", "above_valence_band_eV": 1.39, "below_conduction_band_eV": 2.79}]}, "ground_state": {"method": "r²SCAN", "program": "our DFT code", "energy_above_hull_meV_per_atom": 0, "magnetic_order": "none"}, "notes_on_the_results": {"notes": ["Charges from +3 to −1 were calculated, in a supercell of 208 atoms whose images lie 10.9 Å apart. There, at one mean-value k-point, away from Γ, VASP relaxed 16 defect structures with PBEsol, and then, with r²SCAN, the best at each charge that the defect held. A relaxation stops, often at its first step in the second functional, once it is predicted to gain under 4 meV more in the first or 8 meV in the second, and that gain is counted. One that runs out of steps may have up to 50 meV left. The size correction (after Kumagai and Oba) uses a static permittivity of 31 to 56 by axis. Of two sites it is on the one that is lowest at a charge of −1, by 0.01 eV in PBEsol. Its other charges were started only there, and on another site its levels may differ.", "VASP then ran DD-RSH-CAM on five of the defect's structures and on the perfect cell, with the atoms held. Those are the states that were stable in r²SCAN or might become so, and the hybrid hasn't tested any other charge. The valence-band top is the perfect cell's highest level, moved by r²SCAN's step from its k-point to the true top, and the gap of 4.2 eV is DD-RSH-CAM's by our DFT code. These values leave out spin–orbit coupling, which narrows the ground state's gap by 0.09 eV. DD-RSH-CAM's share of exact exchange falls from 100% at short range to 18% at long range, which is the inverse of the crystal's electronic permittivity, and is half way between at 0.4 Å. Where a band edge is made of d levels whose shell isn't full, DD-RSH-CAM's gap can be far too wide: by 1 to 3 eV in the monoxides from MnO to NiO (Liu et al., 2020, J. Phys.: Condens. Matter 32, 015502). In our tests it is 0.7 eV too wide in TiO₂, whose shell is empty, and in LiCoO₂, whose cobalt has no moment, it is 6.5 eV where HSE06 gives 4.2.", "The study in r²SCAN has these doubts. The closed shell at a charge of +1 came out unstable beside a stable open one, from whose structure it wasn't started. So a lower form or spin of it may have been missed, and its energy and levels aren't settled. By this method a hole also traps itself in the perfect crystal, by 0.36 eV, so no more than the rest of its depth binds it to the defect. The hybrid ran only on its structures, so a level beside a charge of +1 isn't settled here either.", "As the Fermi level rises through the gap, the defect's charge seems to go from +2 to 0, then −1. (+2/0) isn't settled, and came out 1.22 eV above the valence-band top and 2.96 eV below the conduction-band bottom. It takes more than one electron at once (negative U), and there the charge +1 lies 0.59 eV higher. (0/−1) lies 1.39 eV above the valence-band top and 2.79 eV below the conduction-band bottom.", "Counting from the valence-band top, the study from r²SCAN's energies, in HSE06's gap of 3.6 eV, has (+2/0) at 0.45 eV; (0/−1) at 0.70 eV. That puts (+2/0) 3.12 eV and (0/−1) 2.87 eV below HSE06's conduction-band bottom. That study's energy at a charge of 0 isn't plain r²SCAN's, whose self-interaction tends to spread a carrier. The trapped hole's energy is taken from its orbital, as calculated in the same structure without that carrier. Not all of that study's levels are settled.", "At a charge of −1, it has 6 O at 2.04 to 2.21 Å, where W had 6 O at 1.77 to 2.16 Å. At a charge of 0, with one unpaired electron and 63% of the atoms' spin on one O, it has 6 O at 2.02 to 2.18 Å, where W had 6 O at 1.77 to 2.16 Å. At a charge of +2, with one unpaired electron and 90% of the atoms' spin on two O, it has 6 O at 1.99 to 2.38 Å, where W had 6 O at 1.77 to 2.16 Å, and lies 0.7 Å off the site, and one O atom has moved 1.1 Å off its site, and two O have formed a bond of 1.37 Å.", "At a charge of +2, DD-RSH-CAM leaves a force of 1.8 eV/Å, net of any in the perfect cell, on an atom, so that state might gain up to some tenths of an eV by relaxing. With self-interaction taken out, the study in r²SCAN traps a hole 0.70 eV from the valence-band top, at a charge of 0. Methods can differ by half an eV or more on such a carrier, even on one structure.", "The remaining notes are on the crystal's structure and ground state.", "The crystal's relaxation began in space group Pna2_1 with 52 atoms in the primitive cell, and ended within 0.03 Å of the higher symmetry of space group Pbcn.", "Without spin–orbit coupling, a wide gap in r²SCAN of an oxide of Bi is typically within about 10% of the measured edge of absorption."]}, "run_times": {"this_property": ["Our DFT code, r²SCAN DFPT permittivity and Born charges with their ground state (52 atoms, 24 k-points, further k-points of its own for the field's response): 2.2 min on 16 vCPUs (AMD EPYC).", "Our DFT code, RPA@r²SCAN dielectric matrix at one q-point with its ground state (52 atoms, 2 k-points, 2,950 empty bands, 100 eV screening cutoff): 4.1 min on 16 vCPUs (AMD EPYC).", "Our DFT code, DD-RSH-CAM single point (52 atoms, 18 k-points): 6.0 min on 32 vCPUs (AMD EPYC).", "Our DFT code, DD-RSH-CAM's screened stand-in single point with band energies (52 atoms, 18 k-points, bands at 4 k-points): 9.3 min on 32 vCPUs (AMD EPYC).", "Our DFT code, r²SCAN single point (52 atoms, 18 k-points): 45 s on 4 vCPUs (AMD EPYC).", "Our DFT code, r²SCAN single point (52 atoms, 50 k-points): 35 s on 16 vCPUs (AMD EPYC).", "Our DFT code, HSE06 single point with band energies (52 atoms, 18 k-points, bands at 4 k-points): 6.8 min on 32 vCPUs (AMD EPYC).", "Our DFT code, r²SCAN single point with band energies (52 atoms, 30 k-points, bands at 4 k-points): 36 s on 16 vCPUs (AMD EPYC).", "Our DFT code, r²SCAN DFPT Γ-point phonons, permittivity and Born charges with their ground state (52 atoms, 24 k-points, further k-points of its own for the field's response): 12 min on 16 vCPUs (AMD EPYC).", "pydefect, finite-size charge corrections, 28 runs: 2 to 12 s each on 4 vCPUs, summing to 1.9 min.", "Its runs, timed or not, include those on the perfect crystal, and the semilocal search for the defect's structures."]}}